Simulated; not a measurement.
{"formula": "C20H22F6S2Sb", "space_group": "P-1", "property": "orbital make-up of the electronic states", "method": {"name": "r²SCAN+rVV10, with Löwdin's projections of the states", "program": "our DFT code", "known_error": "In our tests on 61 crystals, our DFT code and VASP agreed within 0.05 eV on a centre and 1 point on a share nine times in ten, but another choice of orbitals often changes a share by 10 to 60% of itself, and typically moves a centre by 0.1 eV, or by 0.3 for an early metal's d and 0.7 for a metal's p."}, "notes": ["Our DFT code projects the states on free atoms' orbitals, made orthogonal by Löwdin's method, and our own script averages over energy, so counts and shares are approximate.", "A shell's centre is the mean energy of the middle 80% of its filled states, over all its element's atoms, and its marks are the means around their 10% and 90% points. Its count includes its share of the bonds, so a formally empty shell has one too.", "What a shell has below the lowest energy that is counted, as in the 2s bands of N, O and F, is left out, so its count can be short.", "Energies are from the valence-band top, and states are counted down to −12 eV, or −17 for Sb 5s. A shell may have gaps between its marks, so its centre is a mean and needn't be a level. Weight in a distant band can pull a mark far out, and the centre too.", "The shares of the highest filled and the lowest empty state are means over any states that are degenerate with them. Those within 0.3 eV can differ, since a flatter band nearby can outweigh that state.", "The rest of the states lies in shells that aren't named, such as most elements' outer s, or in no orbital, as between the atoms.", "These states are calculated without spin–orbit coupling, which would split Sb 5p.", "The remaining notes are on the crystal's structure and ground state.", "r²SCAN+rVV10 can choose the wrong magnetic order, or give one to a crystal that really has none."], "caution": "The crystal's structure or ground state is in some doubt; see the notes after the results.", "structure": {"cell": {"a": 7.299, "b": 8.356, "c": 9.589, "alpha": 100.79, "beta": 112.06, "gamma": 106.64}, "sites": [["C", "2i", 0.0779, 0.4684, 0.5368], ["C", "2i", 0.1125, 0.3224, 0.4685], ["C", "2i", 0.2876, 0.3033, 0.5758], ["C", "2i", 0.2603, 0.5703, 0.2268], ["C", "2i", 0.3922, 0.1753, 0.5655], ["C", "2i", 0.3903, 0.4342, 0.7268], ["C", "2i", 0.3936, 0.0905, 0.6955], ["C", "2i", 0.373, 0.715, 0.3926], ["C", "2i", 0.4185, 0.5774, 0.1539], ["C", "2i", 0.5065, 0.2358, 0.8611], ["Sb", "1a", 0, 0, 0], ["H", "2i", 0.0136, 0.2391, 0.3448], ["H", "2i", 0.125, 0.5912, 0.1445], ["H", "2i", 0.199, 0.4386, 0.2345], ["H", "2i", 0.2289, 0.0119, 0.6679], ["H", "2i", 0.3095, 0.0764, 0.4467], ["H", "2i", 0.288, 0.8033, 0.3939], ["H", "2i", 0.3405, 0.4726, 0.0389], ["H", "2i", 0.3518, 0.7793, 0.059], ["H", "2i", 0.3739, 0.6564, 0.4853], ["H", "2i", 0.3982, 0.2253, 0.9155], ["H", "2i", 0.4764, 0.0002, 0.6951], ["S", "2i", 0.2687, 0.5787, 0.7369], ["F", "2i", 0.0104, 0.1738, 0.8978], ["F", "2i", 0.1548, 0.9135, 0.9059], ["F", "2i", 0.2608, 0.1586, 0.1801]], "relaxed_in": "r²SCAN+rVV10", "starting_structure": "a measured one from the Crystallography Open Database"}, "values": {"filled_shells": {"C 2p": {"electrons_per_atom": 2.9, "centre_eV": -4.8, "lower_mark_eV": -9.1, "upper_mark_eV": -1.8}, "Sb 5s": {"electrons_per_atom": 0.6, "centre_eV": -9.96, "lower_mark_eV": -10.1, "upper_mark_eV": -9.8}, "Sb 5p": {"electrons_per_atom": 0.8, "centre_eV": -6.85, "lower_mark_eV": -7.0, "upper_mark_eV": -5.7}, "H 1s": {"electrons_per_atom": 0.7, "centre_eV": -5.17, "lower_mark_eV": -9.8, "upper_mark_eV": -2.1}, "S 3p": {"electrons_per_atom": 3.7, "centre_eV": -3.86, "lower_mark_eV": -7.9, "upper_mark_eV": -1.3}, "F 2p": {"electrons_per_atom": 5.6, "centre_eV": -4.76, "lower_mark_eV": -7.1, "upper_mark_eV": -3.7}}, "shares_within_0.3_eV_of_the_valence_band_top_percent": {"C 2p": 90, "S 3p": 6, "H 1s": 1, "the rest": 3}, "shares_within_0.3_eV_of_the_conduction_band_bottom_percent": {"C 2p": 92, "S 3p": 3, "H 1s": 1, "the rest": 3}, "shares_of_the_highest_filled_state_percent": {"C 2p": 90, "S 3p": 6, "H 1s": 1, "the rest": 3}, "shares_of_the_lowest_empty_state_percent": {"C 2p": 92, "S 3p": 3, "H 1s": 1, "the rest": 3}}, "ground_state": {"method": "r²SCAN+rVV10", "program": "our DFT code", "energy_above_hull_meV_per_atom": 110, "magnetic_order": "antiferromagnetic", "kind_of_order_is_decided_in_this_method": false}, "notes_on_the_results": {"notes": ["The remaining notes are on the crystal's structure and ground state.", "The magnetic order is undecided, since the lowest states are too close to rank with confidence. Each spin is spread over several atoms or lies between them. The spin density's absolute value adds up to 1.26 μB per formula unit, and the moments within atomic spheres, without their signs, to 0.38. The state that counts as parallel spins has a net moment of 1.00 μB per formula unit.", "Where a spin is spread over several atoms, as here, the gap in r²SCAN+rVV10 was typically about half of HSE06's in our tests.", "Another opposed order of its spins, which wasn't relaxed, may lie as low, and would have somewhat different moments and bands."]}, "run_times": {"this_property": ["Our DFT code, r²SCAN+rVV10 single point with density of states (102 atoms, 48 k-points, 180-point k-mesh for the density of states, spin-polarised): 11 min on 16 vCPUs (Intel Xeon)."]}}